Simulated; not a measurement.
{"material": "amorphous Zn₀.₆Ho₀.₄O₁.₂ on GaN", "family": "amorphous insulators on GaN and silicon carbide", "design": {"channel": "GaN", "host": "Zn", "guest": "Ho", "share": 0.4, "nitrogen": 0}, "what": "one periodic stack of amorphous Zn₀.₆Ho₀.₄O₁.₂ and GaN(0001), with two interfaces", "formula": "Ga120Ho22Zn33H18N120O75", "method": "Quenched from the melt with the learned potential PET-MAD, and partly relaxed in r²SCAN (our DFT code) with the channel's inner planes held. The barriers use this stack's line-up, HSE06 edges for the channel, and dielectric-dependent PBE0 edges for the vibrating glass. The channel is two mirrored halves, whose backs are capped with hydrogen and face each other across a gap.", "check_against_measurements": {"summary": "Barriers for holes were compared with 18 photoemission values from three groups, mostly of simple oxides on GaN. A change of insulator within one group's values was 0.63 eV off, against 1.03 eV for predicting no change, but among the metal oxides alone it was hardly better than predicting no change. Barriers for electrons failed the same check (1.6 eV off, no better than no change), and oxynitrides, the interface's own dipole and the other properties are unchecked.", "properties": {"barrier for holes": {"bar": "missed, with an error in a change of 0.63 eV, where 0.5 was allowed and predicting no change gives 1.03", "least_change_taken_as_resolved": "0.65 eV"}}, "failed": {"barrier for electrons": "an error in a change of 1.63 eV, against a bar of 0.50 and 1.60 for predicting no change"}}, "known_limit": "Against 12 measured cases on GaN and SiC, ten of this method's conduction edges were within about 0.8 eV, as often high as low. MgO's was about 3 eV too low, and that of an oxide of Al and Ti 1.5 eV too high. So a change in the barrier for electrons between insulators was no better than predicting none. Where our DFT code holds a lanthanide's 4f shell in the core, it uses pslibrary's PAW files with an added f projector. That projector was set by agreement with VASP, so a repeat in VASP isn't wholly independent.", "caveats": ["The learned potential treated Ho as Y. DFT has Ho with its 4f shell in the core, so the edges leave out any 4f levels.", "By our own rule, a cell is partly crystallised if its cations' strongest Bragg peak is over half a perfect crystal's. Glassy ones have 0.15 to 0.4 of it, and some lie between.", "The hybrid's gaps of these glasses can miss those of real films by about 2 eV either way. Silica's is 9.9 eV against a measured 8.9 (Afanas'ev and Stesmans, 2000), and MgO's barriers on GaN are 2.3 eV for holes and 0.1 for electrons, against a measured 1.2 and 2.8 (Supardan and colleagues, 2019)."], "against_photoemission": "This very pair wasn't compared. In the check's ZnO on GaN, the barrier for holes is 0.71 eV below one group's measured value. This design may miss by another amount.", "quench_ps": 14.4, "partly_crystallised": false, "strongest_bragg_peak_of_the_cations": 0.345, "barriers_ev": {"electrons": 0.224, "holes": 0.77}, "r2scan_gap_at_one_k_point_ev": 2.125, "largest_force_left_ev_angstrom": 0.058, "structure_from_learned_potential": {"lattice_angstrom": [[9.567, 5.524, 0.0], [-9.567, 5.524, 0.0], [0.0, 0.0, 47.325]], "sites_fractional": [["Ga", 0.9994, 0.4978, 0.5905], ["Ga", 0.1625, 0.8298, 0.5921], ["Ga", 0.9982, 0.9974, 0.5946], ["Ga", 0.1656, 0.3307, 0.5929], ["Ga", 0.3364, 0.6648, 0.5928], ["Ga", 0.3293, 0.1642, 0.591], ["Ga", 0.4978, 0.4972, 0.593], ["Ga", 0.6646, 0.8334, 0.5934], ["Ga", 0.4973, 0.0005, 0.5934], ["Ga", 0.6695, 0.3312, 0.5929], ["Ga", 0.8308, 0.6658, 0.5947], ["Ga", 0.8326, 0.1627, 0.592], ["N", 0.1687, 0.6656, 0.5791], ["N", 0.3304, 0.9967, 0.579], ["N", 0.1622, 0.1637, 0.579], ["N", 0.332, 0.4968, 0.5792], ["N", 0.4992, 0.8348, 0.5796], ["N", 0.5015, 0.3316, 0.5796], ["N", 0.6647, 0.6655, 0.5801], ["N", 0.8326, 0.9964, 0.5794], ["N", 0.6656, 0.164, 0.5794], ["N", 0.832, 0.5006, 0.5794], ["N", 0.9962, 0.8306, 0.5798], ["N", 0.9991, 0.3301, 0.5787], ["Ga", 0.1676, 0.667, 0.5379], ["Ga", 0.3333, 0.9993, 0.5379], ["Ga", 0.1653, 0.1659, 0.538], ["Ga", 0.3331, 0.4995, 0.538], ["Ga", 0.5002, 0.8338, 0.5383], ["Ga", 0.5006, 0.3335, 0.5381], ["Ga", 0.6668, 0.6667, 0.5386], ["Ga", 0.8335, 0.9992, 0.5383], ["Ga", 0.6664, 0.1662, 0.5381], ["Ga", 0.8328, 0.5006, 0.5381], ["Ga", 0.9991, 0.8331, 0.5385], ["Ga", 0.0001, 0.3325, 0.5377], ["N", 0.0, 0.5, 0.5245], ["N", 0.1667, 0.8333, 0.5245], ["N", 0.0, 0.0, 0.5245], ["N", 0.1667, 0.3333, 0.5245], ["N", 0.3333, 0.6667, 0.5245], ["N", 0.3333, 0.1667, 0.5245], ["N", 0.5, 0.5, 0.5245], ["N", 0.6667, 0.8333, 0.5245], ["N", 0.5, 0.0, 0.5245], ["N", 0.6667, 0.3333, 0.5245], ["N", 0.8333, 0.6667, 0.5245], ["N", 0.8333, 0.1667, 0.5245], ["Ga", 0.0, 0.5, 0.4831], ["Ga", 0.1667, 0.8333, 0.4831], ["Ga", 0.0, 0.0, 0.4831], ["Ga", 0.1667, 0.3333, 0.4831], ["Ga", 0.3333, 0.6667, 0.4831], ["Ga", 0.3333, 0.1667, 0.4831], ["Ga", 0.5, 0.5, 0.4831], ["Ga", 0.6667, 0.8333, 0.4831], ["Ga", 0.5, 0.0, 0.4831], ["Ga", 0.6667, 0.3333, 0.4831], ["Ga", 0.8333, 0.6667, 0.4831], ["Ga", 0.8333, 0.1667, 0.4831], ["N", 0.1667, 0.6667, 0.4696], ["N", 0.3333, 1.0, 0.4696], ["N", 0.1667, 0.1667, 0.4696], ["N", 0.3333, 0.5, 0.4696], ["N", 0.5, 0.8333, 0.4696], ["N", 0.5, 0.3333, 0.4696], ["N", 0.6667, 0.6667, 0.4696], ["N", 0.8333, 1.0, 0.4696], ["N", 0.6667, 0.1667, 0.4696], ["N", 0.8333, 0.5, 0.4696], ["N", 0.0, 0.8333, 0.4696], ["N", 1.0, 0.3333, 0.4696], ["Ga", 0.1667, 0.6667, 0.4282], ["Ga", 0.3333, 1.0, 0.4282], ["Ga", 0.1667, 0.1667, 0.4282], ["Ga", 0.3333, 0.5, 0.4282], ["Ga", 0.5, 0.8333, 0.4282], ["Ga", 0.5, 0.3333, 0.4282], ["Ga", 0.6667, 0.6667, 0.4282], ["Ga", 0.8333, 1.0, 0.4282], ["Ga", 0.6667, 0.1667, 0.4282], ["Ga", 0.8333, 0.5, 0.4282], ["Ga", 0.0, 0.8333, 0.4282], ["Ga", 1.0, 0.3333, 0.4282], ["N", 0.0, 0.5, 0.4147], ["N", 0.1667, 0.8333, 0.4147], ["N", 0.0, 0.0, 0.4147], ["N", 0.1667, 0.3333, 0.4147], ["N", 0.3333, 0.6667, 0.4147], ["N", 0.3333, 0.1667, 0.4147], ["N", 0.5, 0.5, 0.4147], ["N", 0.6667, 0.8333, 0.4147], ["N", 0.5, 0.0, 0.4147], ["N", 0.6667, 0.3333, 0.4147], ["N", 0.8333, 0.6667, 0.4147], ["N", 0.8333, 0.1667, 0.4147], ["Ga", 0.0, 0.5, 0.3733], ["Ga", 0.1667, 0.8333, 0.3733], ["Ga", 0.0, 0.0, 0.3733], ["Ga", 0.1667, 0.3333, 0.3733], ["Ga", 0.3333, 0.6667, 0.3733], ["Ga", 0.3333, 0.1667, 0.3733], ["Ga", 0.5, 0.5, 0.3733], ["Ga", 0.6667, 0.8333, 0.3733], ["Ga", 0.5, 0.0, 0.3733], ["Ga", 0.6667, 0.3333, 0.3733], ["Ga", 0.8333, 0.6667, 0.3733], ["Ga", 0.8333, 0.1667, 0.3733], ["N", 0.1667, 0.6667, 0.3598], ["N", 0.3333, 1.0, 0.3598], ["N", 0.1667, 0.1667, 0.3598], ["N", 0.3333, 0.5, 0.3598], ["N", 0.5, 0.8333, 0.3598], ["N", 0.5, 0.3333, 0.3598], ["N", 0.6667, 0.6667, 0.3598], ["N", 0.8333, 1.0, 0.3598], ["N", 0.6667, 0.1667, 0.3598], ["N", 0.8333, 0.5, 0.3598], ["N", 0.0, 0.8333, 0.3598], ["N", 1.0, 0.3333, 0.3598], ["H", 0.3333, 1.0, 0.3383], ["H", 0.1667, 0.1667, 0.3383], ["H", 0.3333, 0.5, 0.3383], ["H", 0.5, 0.8333, 0.3383], ["H", 0.6667, 0.6667, 0.3383], ["H", 0.6667, 0.1667, 0.3383], ["H", 0.8333, 0.5, 0.3383], ["H", 0.0, 0.8333, 0.3383], ["H", 1.0, 0.3333, 0.3383], ["Ga", 0.9971, 0.4998, 0.9997], ["Ga", 0.1699, 0.8339, 0.0084], ["Ga", 0.0031, 0.0035, 0.9997], ["Ga", 0.1699, 0.3361, 0.9984], ["Ga", 0.337, 0.6692, 0.0017], ["Ga", 0.3343, 0.1712, 0.9966], ["Ga", 0.5035, 0.5023, 0.9991], ["Ga", 0.6686, 0.8375, 1.0], ["Ga", 0.504, 0.0033, 0.0002], ["Ga", 0.6673, 0.3334, 0.9993], ["Ga", 0.8347, 0.6665, 0.0001], ["Ga", 0.8392, 0.1687, 0.0007], ["N", 0.1662, 0.6652, 0.0146], ["N", 0.3356, 0.0046, 0.0129], ["N", 0.1698, 0.1699, 0.0128], ["N", 0.336, 0.5011, 0.0133], ["N", 0.5021, 0.837, 0.0143], ["N", 0.5001, 0.333, 0.0128], ["N", 0.6701, 0.6699, 0.0132], ["N", 0.8366, 0.0002, 0.0139], ["N", 0.6701, 0.1681, 0.0138], ["N", 0.8329, 0.5011, 0.0138], ["N", 0.0018, 0.8346, 0.0136], ["N", 0.0052, 0.3381, 0.0135], ["Ga", 0.1663, 0.6641, 0.0561], ["Ga", 0.3363, 0.0037, 0.0553], ["Ga", 0.1678, 0.1678, 0.0541], ["Ga", 0.3336, 0.4991, 0.0545], ["Ga", 0.5009, 0.8342, 0.0551], ["Ga", 0.5001, 0.3334, 0.054], ["Ga", 0.6665, 0.6668, 0.0545], ["Ga", 0.8335, 1.0, 0.0549], ["Ga", 0.6678, 0.1675, 0.0547], ["Ga", 0.8329, 0.4997, 0.0548], ["Ga", 0.9979, 0.8335, 0.0557], ["Ga", 0.0012, 0.3338, 0.0546], ["N", 0.0, 0.5, 0.0684], ["N", 0.1667, 0.8333, 0.0684], ["N", 0.0, 0.0, 0.0684], ["N", 0.1667, 0.3333, 0.0684], ["N", 0.3333, 0.6667, 0.0684], ["N", 0.3333, 0.1667, 0.0684], ["N", 0.5, 0.5, 0.0684], ["N", 0.6667, 0.8333, 0.0684], ["N", 0.5, 0.0, 0.0684], ["N", 0.6667, 0.3333, 0.0684], ["N", 0.8333, 0.6667, 0.0684], ["N", 0.8333, 0.1667, 0.0684], ["Ga", 0.0, 0.5, 0.1098], ["Ga", 0.1667, 0.8333, 0.1098], ["Ga", 0.0, 0.0, 0.1098], ["Ga", 0.1667, 0.3333, 0.1098], ["Ga", 0.3333, 0.6667, 0.1098], ["Ga", 0.3333, 0.1667, 0.1098], ["Ga", 0.5, 0.5, 0.1098], ["Ga", 0.6667, 0.8333, 0.1098], ["Ga", 0.5, 0.0, 0.1098], ["Ga", 0.6667, 0.3333, 0.1098], ["Ga", 0.8333, 0.6667, 0.1098], ["Ga", 0.8333, 0.1667, 0.1098], ["N", 0.1667, 0.6667, 0.1233], ["N", 0.3333, 1.0, 0.1233], ["N", 0.1667, 0.1667, 0.1233], ["N", 0.3333, 0.5, 0.1233], ["N", 0.5, 0.8333, 0.1233], ["N", 0.5, 0.3333, 0.1233], ["N", 0.6667, 0.6667, 0.1233], ["N", 0.8333, 1.0, 0.1233], ["N", 0.6667, 0.1667, 0.1233], ["N", 0.8333, 0.5, 0.1233], ["N", 0.0, 0.8333, 0.1233], ["N", 1.0, 0.3333, 0.1233], ["Ga", 0.1667, 0.6667, 0.1646], ["Ga", 0.3333, 1.0, 0.1646], ["Ga", 0.1667, 0.1667, 0.1646], ["Ga", 0.3333, 0.5, 0.1646], ["Ga", 0.5, 0.8333, 0.1646], ["Ga", 0.5, 0.3333, 0.1646], ["Ga", 0.6667, 0.6667, 0.1646], ["Ga", 0.8333, 1.0, 0.1646], ["Ga", 0.6667, 0.1667, 0.1646], ["Ga", 0.8333, 0.5, 0.1646], ["Ga", 0.0, 0.8333, 0.1646], ["Ga", 1.0, 0.3333, 0.1646], ["N", 0.0, 0.5, 0.1782], ["N", 0.1667, 0.8333, 0.1782], ["N", 0.0, 0.0, 0.1782], ["N", 0.1667, 0.3333, 0.1782], ["N", 0.3333, 0.6667, 0.1782], ["N", 0.3333, 0.1667, 0.1782], ["N", 0.5, 0.5, 0.1782], ["N", 0.6667, 0.8333, 0.1782], ["N", 0.5, 0.0, 0.1782], ["N", 0.6667, 0.3333, 0.1782], ["N", 0.8333, 0.6667, 0.1782], ["N", 0.8333, 0.1667, 0.1782], ["Ga", 0.0, 0.5, 0.2195], ["Ga", 0.1667, 0.8333, 0.2195], ["Ga", 0.0, 0.0, 0.2195], ["Ga", 0.1667, 0.3333, 0.2195], ["Ga", 0.3333, 0.6667, 0.2195], ["Ga", 0.3333, 0.1667, 0.2195], ["Ga", 0.5, 0.5, 0.2195], ["Ga", 0.6667, 0.8333, 0.2195], ["Ga", 0.5, 0.0, 0.2195], ["Ga", 0.6667, 0.3333, 0.2195], ["Ga", 0.8333, 0.6667, 0.2195], ["Ga", 0.8333, 0.1667, 0.2195], ["N", 0.1667, 0.6667, 0.233], ["N", 0.3333, 1.0, 0.233], ["N", 0.1667, 0.1667, 0.233], ["N", 0.3333, 0.5, 0.233], ["N", 0.5, 0.8333, 0.233], ["N", 0.5, 0.3333, 0.233], ["N", 0.6667, 0.6667, 0.233], ["N", 0.8333, 1.0, 0.233], ["N", 0.6667, 0.1667, 0.233], ["N", 0.8333, 0.5, 0.233], ["N", 0.0, 0.8333, 0.233], ["N", 1.0, 0.3333, 0.233], ["H", 0.3333, 1.0, 0.2546], ["H", 0.1667, 0.1667, 0.2546], ["H", 0.3333, 0.5, 0.2546], ["H", 0.5, 0.8333, 0.2546], ["H", 0.6667, 0.6667, 0.2546], ["H", 0.6667, 0.1667, 0.2546], ["H", 0.8333, 0.5, 0.2546], ["H", 0.0, 0.8333, 0.2546], ["H", 1.0, 0.3333, 0.2546], ["O", 0.1492, 0.4783, 0.6822], ["Zn", 0.143, 0.2555, 0.7558], ["O", 0.9698, 0.8151, 0.7209], ["O", 0.8857, 0.3469, 0.7929], ["Zn", 0.4746, 0.1226, 0.7683], ["O", 0.7009, 0.4858, 0.8481], ["O", 0.6983, 0.9608, 0.8087], ["O", 0.2239, 0.2835, 0.7938], ["O", 0.1603, 0.3274, 0.6324], ["Zn", 0.3093, 0.6375, 0.7075], ["O", 0.3243, 0.3108, 0.6794], ["Zn", 0.5028, 0.8525, 0.6524], ["O", 0.5169, 0.5121, 0.9606], ["Zn", 0.1021, 0.9142, 0.7513], ["Zn", 0.3692, 0.6291, 0.8146], ["O", 0.9869, 0.9419, 0.8241], ["Zn", 0.0989, 0.1329, 0.8148], ["Ho", 0.2911, 0.1488, 0.7126], ["O", 0.6286, 0.1477, 0.9099], ["O", 0.1054, 0.5613, 0.8964], ["O", 0.3291, 0.3401, 0.7377], ["Ho", 0.4409, 0.4201, 0.7768], ["Ho", 0.6422, 0.6643, 0.66], ["Zn", 0.7004, 0.3512, 0.7018], ["O", 0.433, 0.9611, 0.7947], ["O", 0.0018, 0.1521, 0.9031], ["Zn", 0.3164, 0.4734, 0.656], ["O", 0.0138, 0.1915, 0.844], ["Zn", 0.463, 0.4658, 0.708], ["O", 0.4898, 0.0106, 0.6333], ["O", 0.9854, 0.6326, 0.6786], ["O", 0.1056, 0.8138, 0.7825], ["O", 0.35, 0.6631, 0.632], ["O", 0.8641, 0.8242, 0.9057], ["Zn", 0.4908, 0.8365, 0.9464], ["Ho", 0.407, 0.0772, 0.9258], ["O", 0.6825, 0.3278, 0.6328], ["O", 0.9999, 0.5197, 0.9611], ["O", 0.4915, 0.4875, 0.6322], ["Zn", 0.8293, 0.0019, 0.6549], ["O", 0.6352, 0.2143, 0.8334], ["Ho", 0.7364, 0.421, 0.8082], ["O", 0.6534, 0.8352, 0.9612], ["O", 0.1558, 0.8228, 0.6315], ["O", 0.3285, 0.999, 0.7408], ["O", 0.6814, 0.3297, 0.961], ["Zn", 0.0029, 0.1553, 0.9432], ["O", 0.7698, 0.8464, 0.7563], ["O", 0.6568, 0.0028, 0.6794], ["O", 0.0008, 0.4939, 0.6293], ["Ho", 0.682, 0.6898, 0.9363], ["O", 0.5102, 0.1879, 0.6944], ["Zn", 0.419, 0.6224, 0.8875], ["Zn", 0.0736, 0.4581, 0.7714], ["Ho", 0.767, 0.7935, 0.803], ["O", 0.8267, 0.4476, 0.7341], ["Ho", 0.5053, 0.9899, 0.7104], ["O", 0.2652, 0.4471, 0.9035], ["Zn", 0.8295, 0.4905, 0.9421], ["O", 0.2168, 0.5984, 0.7935], ["O", 0.9943, 0.9935, 0.6337], ["O", 0.5075, 0.0105, 0.9612], ["Zn", 0.0061, 0.3021, 0.7007], ["Zn", 0.5969, 0.8453, 0.8438], ["O", 0.4493, 0.2585, 0.9013], ["O", 0.8224, 0.6591, 0.6343], ["Zn", 0.6035, 0.9636, 0.7756], ["Ho", 0.0204, 0.8475, 0.9344], ["O", 0.5807, 0.5615, 0.7414], ["O", 0.5478, 0.3063, 0.782], ["Zn", 0.9931, 0.33, 0.6472], ["Ho", 0.2721, 0.7824, 0.7672], ["Zn", 0.6991, 0.6179, 0.8732], ["Ho", 0.3779, 0.3641, 0.9291], ["Zn", 0.313, 0.9938, 0.6473], ["O", 0.6575, 0.8375, 0.6325], ["O", 0.1616, 0.6076, 0.7356], ["O", 0.4188, 0.9891, 0.8681], ["O", 0.3202, 0.1598, 0.6296], ["O", 0.8815, 0.3519, 0.8628], ["O", 0.7958, 0.5128, 0.9033], ["Zn", 0.9407, 0.5488, 0.8746], ["Zn", 0.8148, 0.2821, 0.7539], ["O", 0.3281, 0.6838, 0.9636], ["O", 0.4754, 0.8221, 0.745], ["O", 0.8566, 0.1714, 0.9623], ["O", 0.1738, 0.3405, 0.9588], ["O", 0.8028, 0.6255, 0.7882], ["Zn", 0.0457, 0.7984, 0.8197], ["Ho", 0.173, 0.527, 0.938], ["O", 0.4514, 0.6134, 0.6873], ["O", 0.8376, 0.1598, 0.6312], ["O", 0.0599, 0.72, 0.853], ["O", 0.336, 0.1735, 0.9578], ["Ho", 0.6463, 0.3093, 0.8781], ["O", 0.7252, 0.7728, 0.8496], ["Zn", 0.8444, 0.4987, 0.6505], ["O", 0.096, 0.0765, 0.7406], ["Ho", 0.8916, 0.9715, 0.7191], ["O", 0.7281, 0.0154, 0.8654], ["O", 0.553, 0.5746, 0.901], ["O", 0.812, 0.8417, 0.6815], ["Ho", 0.8164, 0.1837, 0.8295], ["O", 0.9993, 0.2959, 0.7429], ["O", 0.6421, 0.1148, 0.749], ["Ho", 0.4962, 0.3117, 0.6551], ["Zn", 0.5664, 0.7195, 0.7519], ["Zn", 0.575, 0.9803, 0.8891], ["O", 0.6442, 0.4867, 0.6858], ["Zn", 0.1508, 0.1608, 0.6543], ["Ho", 0.2483, 0.779, 0.8788], ["Zn", 0.7042, 0.1749, 0.9466], ["O", 0.4444, 0.7981, 0.9068], ["O", 0.8502, 0.6754, 0.9605], ["O", 0.5236, 0.6385, 0.7948], ["Ho", 0.8021, 0.6344, 0.7421], ["Ho", 0.9021, 0.974, 0.8705], ["Ho", 0.995, 0.8296, 0.6661], ["Zn", 0.0025, 0.5384, 0.7106], ["O", 0.4013, 0.7044, 0.8516], ["Ho", 0.064, 0.3386, 0.8791], ["O", 0.2107, 0.8839, 0.9154], ["Ho", 0.1759, 0.6597, 0.6552], ["Zn", 0.6911, 0.1647, 0.6546], ["O", 0.1983, 0.0078, 0.6775], ["Zn", 0.4698, 0.037, 0.8308], ["O", 0.3497, 0.81, 0.6841], ["O", 0.0131, 0.9998, 0.9611], ["O", 0.8446, 0.3255, 0.681], ["O", 0.9924, 0.1371, 0.6842]]}, "structure_after_r2scan": {"lattice_angstrom": [[9.567, 5.524, 0.0], [-9.567, 5.524, 0.0], [0.0, 0.0, 47.325]], "sites_fractional": [["Ga", 0.998, 0.4971, 0.5905], ["Ga", 0.1623, 0.8299, 0.5918], ["Ga", 0.9963, 0.9983, 0.5941], ["Ga", 0.1646, 0.3295, 0.5926], ["Ga", 0.3342, 0.6642, 0.5929], ["Ga", 0.3286, 0.1628, 0.5918], ["Ga", 0.4961, 0.4968, 0.5933], ["Ga", 0.6629, 0.8329, 0.5939], ["Ga", 0.4967, 0.0005, 0.5936], ["Ga", 0.6673, 0.3312, 0.5931], ["Ga", 0.8277, 0.6637, 0.5943], ["Ga", 0.831, 0.1627, 0.5924], ["N", 0.1669, 0.665, 0.579], ["N", 0.3301, 0.9967, 0.579], ["N", 0.1624, 0.1629, 0.579], ["N", 0.3309, 0.4965, 0.5792], ["N", 0.498, 0.8343, 0.5798], ["N", 0.4993, 0.3312, 0.5798], ["N", 0.6624, 0.6653, 0.5801], ["N", 0.8301, 0.9962, 0.5795], ["N", 0.6646, 0.1644, 0.5795], ["N", 0.8306, 0.4996, 0.5793], ["N", 0.9948, 0.8303, 0.5799], ["N", 0.9979, 0.3293, 0.5788], ["Ga", 0.1674, 0.6669, 0.5379], ["Ga", 0.3334, 0.9996, 0.538], ["Ga", 0.1657, 0.166, 0.5381], ["Ga", 0.3331, 0.4995, 0.5381], ["Ga", 0.5001, 0.8339, 0.5385], ["Ga", 0.5002, 0.3334, 0.5384], ["Ga", 0.6663, 0.6668, 0.5387], ["Ga", 0.833, 0.9992, 0.5384], ["Ga", 0.6663, 0.1663, 0.5382], ["Ga", 0.8325, 0.5004, 0.5381], ["Ga", 0.9988, 0.833, 0.5385], ["Ga", 0.9999, 0.3324, 0.5378], ["N", 0.0, 0.5, 0.5245], ["N", 0.1667, 0.8333, 0.5245], ["N", 0.0, 0.0, 0.5245], ["N", 0.1667, 0.3333, 0.5245], ["N", 0.3333, 0.6667, 0.5245], ["N", 0.3333, 0.1667, 0.5245], ["N", 0.5, 0.5, 0.5245], ["N", 0.6667, 0.8333, 0.5245], ["N", 0.5, 0.0, 0.5245], ["N", 0.6667, 0.3333, 0.5245], ["N", 0.8333, 0.6667, 0.5245], ["N", 0.8333, 0.1667, 0.5245], ["Ga", 0.0, 0.5, 0.4831], ["Ga", 0.1667, 0.8333, 0.4831], ["Ga", 0.0, 0.0, 0.4831], ["Ga", 0.1667, 0.3333, 0.4831], ["Ga", 0.3333, 0.6667, 0.4831], ["Ga", 0.3333, 0.1667, 0.4831], ["Ga", 0.5, 0.5, 0.4831], ["Ga", 0.6667, 0.8333, 0.4831], ["Ga", 0.5, 0.0, 0.4831], ["Ga", 0.6667, 0.3333, 0.4831], ["Ga", 0.8333, 0.6667, 0.4831], ["Ga", 0.8333, 0.1667, 0.4831], ["N", 0.1667, 0.6667, 0.4696], ["N", 0.3333, 1.0, 0.4696], ["N", 0.1667, 0.1667, 0.4696], ["N", 0.3333, 0.5, 0.4696], ["N", 0.5, 0.8333, 0.4696], ["N", 0.5, 0.3333, 0.4696], ["N", 0.6667, 0.6667, 0.4696], ["N", 0.8333, 1.0, 0.4696], ["N", 0.6667, 0.1667, 0.4696], ["N", 0.8333, 0.5, 0.4696], ["N", 0.0, 0.8333, 0.4696], ["N", 1.0, 0.3333, 0.4696], ["Ga", 0.1667, 0.6667, 0.4282], ["Ga", 0.3333, 1.0, 0.4282], ["Ga", 0.1667, 0.1667, 0.4282], ["Ga", 0.3333, 0.5, 0.4282], ["Ga", 0.5, 0.8333, 0.4282], ["Ga", 0.5, 0.3333, 0.4282], ["Ga", 0.6667, 0.6667, 0.4282], ["Ga", 0.8333, 1.0, 0.4282], ["Ga", 0.6667, 0.1667, 0.4282], ["Ga", 0.8333, 0.5, 0.4282], ["Ga", 0.0, 0.8333, 0.4282], ["Ga", 1.0, 0.3333, 0.4282], ["N", 0.0, 0.5, 0.4147], ["N", 0.1667, 0.8333, 0.4147], ["N", 0.0, 0.0, 0.4147], ["N", 0.1667, 0.3333, 0.4147], ["N", 0.3333, 0.6667, 0.4147], ["N", 0.3333, 0.1667, 0.4147], ["N", 0.5, 0.5, 0.4147], ["N", 0.6667, 0.8333, 0.4147], ["N", 0.5, 0.0, 0.4147], ["N", 0.6667, 0.3333, 0.4147], ["N", 0.8333, 0.6667, 0.4147], ["N", 0.8333, 0.1667, 0.4147], ["Ga", 0.0, 0.5, 0.3733], ["Ga", 0.1667, 0.8333, 0.3733], ["Ga", 0.0, 0.0, 0.3733], ["Ga", 0.1667, 0.3333, 0.3733], ["Ga", 0.3333, 0.6667, 0.3733], ["Ga", 0.3333, 0.1667, 0.3733], ["Ga", 0.5, 0.5, 0.3733], ["Ga", 0.6667, 0.8333, 0.3733], ["Ga", 0.5, 0.0, 0.3733], ["Ga", 0.6667, 0.3333, 0.3733], ["Ga", 0.8333, 0.6667, 0.3733], ["Ga", 0.8333, 0.1667, 0.3733], ["N", 0.1667, 0.6667, 0.3598], ["N", 0.3333, 1.0, 0.3598], ["N", 0.1667, 0.1667, 0.3598], ["N", 0.3333, 0.5, 0.3598], ["N", 0.5, 0.8333, 0.3598], ["N", 0.5, 0.3333, 0.3598], ["N", 0.6667, 0.6667, 0.3598], ["N", 0.8333, 1.0, 0.3598], ["N", 0.6667, 0.1667, 0.3598], ["N", 0.8333, 0.5, 0.3598], ["N", 0.0, 0.8333, 0.3598], ["N", 1.0, 0.3333, 0.3598], ["H", 0.3333, 1.0, 0.3383], ["H", 0.1667, 0.1667, 0.3383], ["H", 0.3333, 0.5, 0.3383], ["H", 0.5, 0.8333, 0.3383], ["H", 0.6667, 0.6667, 0.3383], ["H", 0.6667, 0.1667, 0.3383], ["H", 0.8333, 0.5, 0.3383], ["H", 0.0, 0.8333, 0.3383], ["H", 1.0, 0.3333, 0.3383], ["Ga", 0.9977, 0.4994, 0.9999], ["Ga", 0.1701, 0.8338, 0.0079], ["Ga", 0.0032, 0.0032, 0.9994], ["Ga", 0.1695, 0.3356, 0.9982], ["Ga", 0.3366, 0.6687, 0.0015], ["Ga", 0.3342, 0.1713, 0.9965], ["Ga", 0.5031, 0.5014, 0.999], ["Ga", 0.6687, 0.8368, 0.9995], ["Ga", 0.5033, 0.0031, 0.0001], ["Ga", 0.6672, 0.3334, 0.9994], ["Ga", 0.8355, 0.6669, 0.9999], ["Ga", 0.8387, 0.1685, 0.0004], ["N", 0.1665, 0.6653, 0.0146], ["N", 0.3356, 0.0048, 0.0129], ["N", 0.1695, 0.1696, 0.0127], ["N", 0.3359, 0.5006, 0.0132], ["N", 0.5025, 0.8368, 0.014], ["N", 0.5001, 0.333, 0.0128], ["N", 0.6702, 0.6694, 0.013], ["N", 0.8365, 0.0, 0.0136], ["N", 0.67, 0.1679, 0.0137], ["N", 0.8336, 0.5015, 0.0137], ["N", 0.0021, 0.8349, 0.0135], ["N", 0.0048, 0.3371, 0.0135], ["Ga", 0.1663, 0.6643, 0.0559], ["Ga", 0.3361, 0.0037, 0.0552], ["Ga", 0.1677, 0.1678, 0.054], ["Ga", 0.3335, 0.4989, 0.0544], ["Ga", 0.501, 0.8342, 0.0549], ["Ga", 0.5, 0.3334, 0.054], ["Ga", 0.6665, 0.6668, 0.0543], ["Ga", 0.8334, 0.9999, 0.0546], ["Ga", 0.6678, 0.1674, 0.0546], ["Ga", 0.8329, 0.4998, 0.0547], ["Ga", 0.998, 0.8336, 0.0555], ["Ga", 0.0011, 0.3336, 0.0545], ["N", 0.0, 0.5, 0.0684], ["N", 0.1667, 0.8333, 0.0684], ["N", 0.0, 0.0, 0.0684], ["N", 0.1667, 0.3333, 0.0684], ["N", 0.3333, 0.6667, 0.0684], ["N", 0.3333, 0.1667, 0.0684], ["N", 0.5, 0.5, 0.0684], ["N", 0.6667, 0.8333, 0.0684], ["N", 0.5, 0.0, 0.0684], ["N", 0.6667, 0.3333, 0.0684], ["N", 0.8333, 0.6667, 0.0684], ["N", 0.8333, 0.1667, 0.0684], ["Ga", 0.0, 0.5, 0.1098], ["Ga", 0.1667, 0.8333, 0.1098], ["Ga", 0.0, 0.0, 0.1098], ["Ga", 0.1667, 0.3333, 0.1098], ["Ga", 0.3333, 0.6667, 0.1098], ["Ga", 0.3333, 0.1667, 0.1098], ["Ga", 0.5, 0.5, 0.1098], ["Ga", 0.6667, 0.8333, 0.1098], ["Ga", 0.5, 0.0, 0.1098], ["Ga", 0.6667, 0.3333, 0.1098], ["Ga", 0.8333, 0.6667, 0.1098], ["Ga", 0.8333, 0.1667, 0.1098], ["N", 0.1667, 0.6667, 0.1233], ["N", 0.3333, 1.0, 0.1233], ["N", 0.1667, 0.1667, 0.1233], ["N", 0.3333, 0.5, 0.1233], ["N", 0.5, 0.8333, 0.1233], ["N", 0.5, 0.3333, 0.1233], ["N", 0.6667, 0.6667, 0.1233], ["N", 0.8333, 1.0, 0.1233], ["N", 0.6667, 0.1667, 0.1233], ["N", 0.8333, 0.5, 0.1233], ["N", 0.0, 0.8333, 0.1233], ["N", 1.0, 0.3333, 0.1233], ["Ga", 0.1667, 0.6667, 0.1646], ["Ga", 0.3333, 1.0, 0.1646], ["Ga", 0.1667, 0.1667, 0.1646], ["Ga", 0.3333, 0.5, 0.1646], ["Ga", 0.5, 0.8333, 0.1646], ["Ga", 0.5, 0.3333, 0.1646], ["Ga", 0.6667, 0.6667, 0.1646], ["Ga", 0.8333, 1.0, 0.1646], ["Ga", 0.6667, 0.1667, 0.1646], ["Ga", 0.8333, 0.5, 0.1646], ["Ga", 0.0, 0.8333, 0.1646], ["Ga", 1.0, 0.3333, 0.1646], ["N", 0.0, 0.5, 0.1782], ["N", 0.1667, 0.8333, 0.1782], ["N", 0.0, 0.0, 0.1782], ["N", 0.1667, 0.3333, 0.1782], ["N", 0.3333, 0.6667, 0.1782], ["N", 0.3333, 0.1667, 0.1782], ["N", 0.5, 0.5, 0.1782], ["N", 0.6667, 0.8333, 0.1782], ["N", 0.5, 0.0, 0.1782], ["N", 0.6667, 0.3333, 0.1782], ["N", 0.8333, 0.6667, 0.1782], ["N", 0.8333, 0.1667, 0.1782], ["Ga", 0.0, 0.5, 0.2195], ["Ga", 0.1667, 0.8333, 0.2195], ["Ga", 0.0, 0.0, 0.2195], ["Ga", 0.1667, 0.3333, 0.2195], ["Ga", 0.3333, 0.6667, 0.2195], ["Ga", 0.3333, 0.1667, 0.2195], ["Ga", 0.5, 0.5, 0.2195], ["Ga", 0.6667, 0.8333, 0.2195], ["Ga", 0.5, 0.0, 0.2195], ["Ga", 0.6667, 0.3333, 0.2195], ["Ga", 0.8333, 0.6667, 0.2195], ["Ga", 0.8333, 0.1667, 0.2195], ["N", 0.1667, 0.6667, 0.233], ["N", 0.3333, 1.0, 0.233], ["N", 0.1667, 0.1667, 0.233], ["N", 0.3333, 0.5, 0.233], ["N", 0.5, 0.8333, 0.233], ["N", 0.5, 0.3333, 0.233], ["N", 0.6667, 0.6667, 0.233], ["N", 0.8333, 1.0, 0.233], ["N", 0.6667, 0.1667, 0.233], ["N", 0.8333, 0.5, 0.233], ["N", 0.0, 0.8333, 0.233], ["N", 1.0, 0.3333, 0.233], ["H", 0.3333, 1.0, 0.2546], ["H", 0.1667, 0.1667, 0.2546], ["H", 0.3333, 0.5, 0.2546], ["H", 0.5, 0.8333, 0.2546], ["H", 0.6667, 0.6667, 0.2546], ["H", 0.6667, 0.1667, 0.2546], ["H", 0.8333, 0.5, 0.2546], ["H", 0.0, 0.8333, 0.2546], ["H", 1.0, 0.3333, 0.2546], ["O", 0.1465, 0.4737, 0.6802], ["Zn", 0.1241, 0.2479, 0.7494], ["O", 0.9621, 0.7859, 0.7251], ["O", 0.8669, 0.3398, 0.7961], ["Zn", 0.4615, 0.13, 0.7694], ["O", 0.7255, 0.499, 0.8502], ["O", 0.696, 0.9664, 0.8088], ["O", 0.176, 0.2984, 0.791], ["O", 0.1588, 0.3219, 0.6319], ["Zn", 0.3023, 0.642, 0.7057], ["O", 0.3179, 0.3076, 0.6797], ["Zn", 0.4984, 0.8509, 0.653], ["O", 0.5146, 0.5083, 0.9604], ["Zn", 0.1, 0.9093, 0.7532], ["Zn", 0.3609, 0.6325, 0.8165], ["O", 0.9782, 0.9463, 0.8239], ["Zn", 0.0749, 0.1372, 0.8131], ["Ho", 0.2866, 0.1416, 0.7123], ["O", 0.6215, 0.1468, 0.9102], ["O", 0.1011, 0.5576, 0.8969], ["O", 0.317, 0.3251, 0.7379], ["Ho", 0.4133, 0.4219, 0.7772], ["Ho", 0.6375, 0.6619, 0.6606], ["Zn", 0.6973, 0.3584, 0.7025], ["O", 0.4282, 0.9719, 0.7962], ["O", 0.9963, 0.1452, 0.9028], ["Zn", 0.3098, 0.473, 0.6557], ["O", 0.0004, 0.1929, 0.8445], ["Zn", 0.4446, 0.4617, 0.708], ["O", 0.4913, 0.0112, 0.6333], ["O", 0.9823, 0.6378, 0.677], ["O", 0.11, 0.8196, 0.7856], ["O", 0.3428, 0.6611, 0.6319], ["O", 0.8544, 0.8174, 0.904], ["Zn", 0.4911, 0.8358, 0.9466], ["Ho", 0.4022, 0.076, 0.9259], ["O", 0.6746, 0.3286, 0.6327], ["O", 0.0016, 0.5152, 0.9613], ["O", 0.4888, 0.4876, 0.6326], ["Zn", 0.8222, 0.0037, 0.6563], ["O", 0.6221, 0.2195, 0.8365], ["Ho", 0.7183, 0.4183, 0.8092], ["O", 0.6529, 0.8294, 0.9607], ["O", 0.1556, 0.8226, 0.631], ["O", 0.3222, 0.0, 0.7414], ["O", 0.6806, 0.33, 0.9611], ["Zn", 0.0001, 0.1543, 0.9431], ["O", 0.7628, 0.8383, 0.7553], ["O", 0.6524, 0.9995, 0.6807], ["O", 0.9984, 0.4919, 0.6293], ["Ho", 0.6778, 0.6813, 0.9362], ["O", 0.5029, 0.1857, 0.6943], ["Zn", 0.4163, 0.6209, 0.8882], ["Zn", 0.0637, 0.4112, 0.7841], ["Ho", 0.7602, 0.7959, 0.803], ["O", 0.8203, 0.4621, 0.7346], ["Ho", 0.5025, 0.9931, 0.7114], ["O", 0.261, 0.4427, 0.9035], ["Zn", 0.833, 0.4908, 0.943], ["O", 0.2122, 0.5909, 0.7928], ["O", 0.9882, 0.9962, 0.6331], ["O", 0.5041, 0.0091, 0.961], ["Zn", 0.987, 0.3149, 0.701], ["Zn", 0.5903, 0.8454, 0.8435], ["O", 0.445, 0.258, 0.9019], ["O", 0.814, 0.655, 0.6336], ["Zn", 0.6012, 0.9849, 0.7771], ["Ho", 0.0118, 0.8474, 0.9331], ["O", 0.5473, 0.559, 0.7427], ["O", 0.5177, 0.3095, 0.7859], ["Zn", 0.9956, 0.3288, 0.6472], ["Ho", 0.2695, 0.7816, 0.7688], ["Zn", 0.7103, 0.6301, 0.8743], ["Ho", 0.3739, 0.3621, 0.9293], ["Zn", 0.3123, 0.989, 0.6495], ["O", 0.6542, 0.8352, 0.6332], ["O", 0.1785, 0.6544, 0.7318], ["O", 0.4063, 0.9881, 0.8704], ["O", 0.3213, 0.1549, 0.6305], ["O", 0.8712, 0.3435, 0.8667], ["O", 0.7935, 0.5153, 0.9051], ["Zn", 0.9339, 0.5483, 0.8746], ["Zn", 0.8144, 0.3009, 0.754], ["O", 0.3274, 0.6806, 0.9635], ["O", 0.4791, 0.8421, 0.7472], ["O", 0.8524, 0.1686, 0.962], ["O", 0.1717, 0.3393, 0.9586], ["O", 0.7787, 0.6182, 0.7887], ["Zn", 0.0482, 0.8098, 0.8222], ["Ho", 0.1731, 0.5253, 0.9379], ["O", 0.4456, 0.6176, 0.687], ["O", 0.8339, 0.1614, 0.6315], ["O", 0.0596, 0.7279, 0.8554], ["O", 0.3356, 0.1747, 0.9577], ["Ho", 0.6462, 0.3163, 0.8807], ["O", 0.7191, 0.7739, 0.8489], ["Zn", 0.8412, 0.4901, 0.6515], ["O", 0.0868, 0.0643, 0.7393], ["Ho", 0.8883, 0.9605, 0.7181], ["O", 0.7182, 0.0119, 0.8663], ["O", 0.551, 0.5722, 0.9007], ["O", 0.8149, 0.8342, 0.6815], ["Ho", 0.7991, 0.1829, 0.8326], ["O", 0.992, 0.3091, 0.7435], ["O", 0.6341, 0.1347, 0.7503], ["Ho", 0.4916, 0.3125, 0.6556], ["Zn", 0.5552, 0.7276, 0.754], ["Zn", 0.5647, 0.9773, 0.8897], ["O", 0.6313, 0.4871, 0.6875], ["Zn", 0.1442, 0.1583, 0.6557], ["Ho", 0.2422, 0.7766, 0.8809], ["Zn", 0.6993, 0.1732, 0.9467], ["O", 0.4377, 0.7945, 0.9075], ["O", 0.8522, 0.6773, 0.9603], ["O", 0.5154, 0.6428, 0.7961], ["Ho", 0.7679, 0.6259, 0.7438], ["Ho", 0.8925, 0.9734, 0.8699], ["Ho", 0.9898, 0.828, 0.6608], ["Zn", 0.0074, 0.626, 0.7167], ["O", 0.395, 0.7084, 0.8531], ["Ho", 0.0564, 0.3346, 0.8803], ["O", 0.2058, 0.881, 0.9173], ["Ho", 0.1692, 0.6569, 0.6556], ["Zn", 0.6835, 0.1621, 0.6548], ["O", 0.1811, 0.0049, 0.6776], ["Zn", 0.4547, 0.0396, 0.833], ["O", 0.3467, 0.8233, 0.6821], ["O", 0.0114, 0.9984, 0.9607], ["O", 0.8266, 0.3231, 0.6799], ["O", 0.9772, 0.1394, 0.6862]]}, "definitions": "The barrier for holes is the channel's valence edge less the insulator's, and that for electrons is the insulator's conduction edge less the channel's. By our own rule, the glass's valence edge passes over one filled level for every 20 anions, which in oxides usually puts it 0.2 to 0.7 eV under the highest, and with nitrogen can put it further. Its conduction edge passes over up to as many empty levels that are spread over fewer than ten atoms.", "run_times": ["r²SCAN and HSE06 on the channel's crystal in our DFT code (4 atoms): 11 s on 16 vCPUs (Intel Xeon).", "melt, quench and vibrations of the glass with PET-MAD, 6 runs (121 atoms): 2,553 to 4,402 s each on 4 vCPUs (AMD EPYC).", "r²SCAN relaxation of the glass in our DFT code, 6 runs (121 atoms): 184 to 1,174 s each on 16 vCPUs (AMD EPYC, Intel Xeon).", "levels of the glass in our DFT code, once with HSE06 and twice with dielectric-dependent PBE0, 6 runs (121 atoms): 358 to 782 s each on 16 vCPUs (AMD EPYC, Intel Xeon).", "melt and quench of the insulator on the channel with PET-MAD, 10 runs (298 atoms): 1,143 to 1,943 s each on 16 vCPUs (AMD EPYC).", "r²SCAN relaxation of the stack in our DFT code, 10 runs (388 atoms): 489 to 1,181 s each on 16 vCPUs (AMD EPYC, Intel Xeon)."]}